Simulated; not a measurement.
{"formula": "CePu4Co3", "space_group": "P4/mbm", "property": "a calculation that gave no result", "of": {"calculation": "small strains"}, "method": {"name": "small strains, for the crystal as relaxed in r²SCAN", "program": "The DFT code for the ground state"}, "notes": ["The remaining notes are on the crystal's structure and ground state.", "r²SCAN leaves the 4f electron of trivalent Ce at the Fermi level, which can make an insulator a metal. A partly filled 4f shell has several states in r²SCAN, and a calculation can end in one that is up to 0.1 eV per atom above the lowest. r²SCAN puts the magnetic metals Cr, Fe and Co too low in energy beside many of their compounds, so one that has been made can seem unstable, most of all where that element is among its competing phases.", "A partly filled 5f shell has several states in r²SCAN, and a calculation can end in one that is up to 0.1 eV per atom above the lowest, with another gap and another ranking of the magnetic orders. In our tests, r²SCAN's volumes for metals with moments on plutonium ran from 6% too small to 10% too large. An order of the 5f electrons can distort a crystal far more here than it really does: in our tests it strained a cubic one by 3.5%.", "The ground state's moments on plutonium are the spins alone, without the orbital moments that spin–orbit coupling brings. The real moments on plutonium, and their order, may be quite different, and in many such metals they vanish.", "DFT can miss strong correlation in the 5f bands of plutonium, so the real states at the Fermi level may be quite different.", "r²SCAN can give a metal moments that are too large, or that the real one lacks, and can choose the wrong order."], "caution": "The crystal's structure or ground state is in some doubt; see the notes after the results.", "structure": {"cell": {"a": 10.481, "c": 5.897}, "sites": [["Ce", "4f", 0, 0.5, 0.2461], ["Pu", "8i", 0.0666, 0.2212, 0], ["Pu", "8j", 0.1058, 0.7992, 0.5], ["Co", "4e", 0, 0, 0.2559], ["Co", "4g", 0.178, 0.678, 0], ["Co", "4h", 0.3706, 0.8706, 0.5]], "relaxed_in": "r²SCAN", "starting_structure": "a measured one from the Crystallography Open Database"}, "ground_state": {"method": "r²SCAN", "program": "dft", "energy_above_hull_meV_per_atom": 92, "magnetic_order": "ferrimagnetic", "kind_of_order_is_decided_in_this_method": false}, "notes_on_the_results": {"notes": ["A strained cell's calculation didn't finish.", "The remaining notes are on the crystal's structure and ground state.", "The crystal's relaxation began in space group I4/mcm with 16 atoms in the primitive cell, and didn't keep that symmetry.", "The magnetic order is undecided, since the lowest states are too close to rank with confidence.", "Against the structure on which the magnetic orders were first compared, the lowest one's relaxation strains the crystal by up to 2.0% and shifts atoms by up to 0.40 Å."]}, "run_times": {"this_calculation": ["r²SCAN relaxation in a fixed cell for the elastic constants, unfinished (32 atoms, 225 k-points, spin-polarised): 6.0 h on 16 vCPUs (Intel Xeon)."]}}